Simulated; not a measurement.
{"formula": "PdP2", "space_group": "C2/c", "property": "point defect", "of": {"defect": "Ge on P's site"}, "method": {"name": "DD-RSH-CAM supercell at one k-point, with the atoms held where r²SCAN left them after a search in PBEsol, and corrected for its size", "program": "VASP 6.6.1, with our DFT code for the band gap and the permittivities, our DFT code for the step to the valence-band top, and pydefect 0.10.1 for the correction", "known_error": "Four deep acceptors' levels were 0.4 to 1.2 eV deeper than measured. Any check of this hybrid's levels against measurement, here or in the notes, used r²SCAN's step from the supercell's highest filled level to the valence-band top. None was repeated with the hybrid's own step, which is used here. That step is calculated in our DFT code, and is taken to be the same in VASP."}, "notes": ["Charges from +1 to −1 were calculated, in a supercell of 54 atoms whose images lie 10.0 Å apart. There, at one mean-value k-point, away from Γ, VASP relaxed eight defect structures with PBEsol, and then, with r²SCAN, the best at each charge that the defect held. A relaxation stops, often at its first step in the second functional, once it is predicted to gain under 4 meV more in the first or 8 meV in the second, and that gain is counted. One that runs out of steps may have up to 50 meV left. The size correction (after Kumagai and Oba) uses a static permittivity of 18 to 21 by axis.", "This method can miss carriers that trap themselves on low-spin Co in its oxides, so it may miss one on Pd here, and a shallow level may in truth be deep.", "Only the nearest neighbours are listed, so longer bonds may be left out.", "A shallow level's depth isn't the hybrid's own, since the model takes its mass and permittivity from the study in r²SCAN."], "values": {"host_band_gap_eV": 0.86, "stable_charges": [0, -1], "transition_levels": [{"charges": "0/-1", "above_valence_band_eV": 0.02, "below_conduction_band_eV": 0.84, "kind": "shallow acceptor"}]}, "structure": {"cell": {"a": 6.894, "b": 5.864, "c": 5.887, "beta": 121.67}, "sites": [["Pd", "4c", 0.25, 0.25, 0], ["P", "8f", 0.1862, 0.1241, 0.334]], "relaxed_in": "r²SCAN", "starting_structure": "a calculated one from the Materials Project"}, "ground_state": {"method": "r²SCAN", "program": "our DFT code", "energy_above_hull_meV_per_atom": 0, "magnetic_order": "none"}, "notes_on_the_results": {"notes": ["VASP then ran DD-RSH-CAM on two of the defect's structures and on the perfect cell, with the atoms held. Those are the states that were stable in r²SCAN or might become so, and the hybrid hasn't tested any other charge. The valence-band top is the perfect cell's highest level, moved by DD-RSH-CAM's own step from its k-point to the true top, and the gap of 0.9 eV is DD-RSH-CAM's by our DFT code. The step from the perfect cell's highest filled level to the valence-band top is 0.40 eV, by two DD-RSH-CAM runs in our DFT code on r²SCAN's structures: the perfect supercell at its one k-point, and the crystal's own cell on a k-mesh. Having only one k-point shifts that level, usually downwards through the exact exchange, and counting the step from it cancels that error. DD-RSH-CAM's share of exact exchange falls from 100% at short range to 5% at long range, which is the inverse of the crystal's electronic permittivity, and is half way between at 0.4 Å. Where a band edge is made of d levels whose shell isn't full, DD-RSH-CAM's gap can be far too wide: by 1 to 3 eV in the monoxides from MnO to NiO (Liu et al., 2020, J. Phys.: Condens. Matter 32, 015502). In our tests it is 0.7 eV too wide in TiO₂, whose shell is empty, and in LiCoO₂, whose cobalt has no moment, it is 6.5 eV where HSE06 gives 4.2.", "As the Fermi level rises through the gap, the defect's charge goes from 0 to −1. (0/−1) is shallow: no deeper state of its hole was found, and a hydrogen-like model with a calculated band mass of 0.69 free-electron masses binds it by roughly 0.024 eV. No positive state was found to be stable in the gap.", "Counting from the valence-band top, the study from r²SCAN's energies, in HSE06's gap of 1.0 eV, has (0/−1) shallow, about 0.024 eV from the valence-band top by a hydrogen-like model.", "At a charge of −1, it has 2 P at 2.33 to 2.37 Å and 2 Pd at 2.42 Å, where P had 2 P at 2.22 Å and 2 Pd at 2.35 Å.", "The remaining notes are on the crystal's structure and ground state.", "At its size, the gap in r²SCAN is typically 20 to 40% too narrow, by our tests, and can be under half the real one."]}, "run_times": {"this_property": ["Our DFT code, r²SCAN DFPT permittivity and Born charges with their ground state (6 atoms, 216 k-points, 405-point k-mesh for the density and further k-points of its own for the field's response): 26 s on 16 vCPUs (AMD EPYC).", "Our DFT code, RPA@r²SCAN dielectric matrix at one q-point with its ground state (6 atoms, 9 k-points, 909 empty bands, 150 eV screening cutoff): 9 s on 16 vCPUs (AMD EPYC).", "Our DFT code, DD-RSH-CAM single point (6 atoms, 150 k-points): 37 s on 16 vCPUs (AMD EPYC).", "Our DFT code, DD-RSH-CAM's screened stand-in single point with band energies (6 atoms, 150 k-points, bands at 10 k-points): 99 s on 16 vCPUs (AMD EPYC).", "Our DFT code, r²SCAN single point (6 atoms, 100 k-points): 6 s on 4 vCPUs (AMD EPYC).", "Our DFT code, HSE06 single point with band energies (6 atoms, 150 k-points, bands at 10 k-points): 81 s on 16 vCPUs (AMD EPYC).", "Our DFT code, r²SCAN single point with band energies (6 atoms, 175 k-points, bands at 4 k-points): 6 s on 4 vCPUs (AMD EPYC).", "Our DFT code, r²SCAN DFPT Γ-point phonons, permittivity and Born charges with their ground state (6 atoms, 216 k-points, 405-point k-mesh for the density and further k-points of its own for the field's response): 43 s on 16 vCPUs (AMD EPYC).", "pydefect, finite-size charge corrections, 8 runs: 2 to 4 s each on 4 vCPUs, summing to 18 s.", "Our DFT code, DD-RSH-CAM single point of the perfect supercell for the step to the valence-band top (54 atoms, 1 k-point): 11 s on 16 vCPUs (Intel Xeon).", "Our DFT code, DD-RSH-CAM single point with band edges for the step to the valence-band top (6 atoms, 180 k-points): 10 s on 16 vCPUs (Intel Xeon).", "Its runs, timed or not, include those on the perfect crystal, and the semilocal search for the defect's structures."]}}